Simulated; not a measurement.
{"formula": "Rb3HSe2O8", "space_group": "C2/c", "property": "band gap", "method": {"name": "HSE06, without phonons or spin–orbit coupling, but for the values that name the coupling", "program": "dft"}, "values": {"band_gap_eV": 5.96, "gap_type": "direct", "valence_top_at": "Γ", "conduction_bottom_at": "Γ", "least_direct_gap_eV": 5.96, "band_gap_with_spin_orbit_eV": 5.96}, "structure": {"cell": {"a": 15.453, "b": 6.104, "c": 10.458, "beta": 102.92}, "sites": [["Rb", "4e", 0, 0.2437, 0.25], ["Rb", "8f", 0.1931, 0.269, 0.6521], ["H", "4a", 0, 0, 0], ["Se", "8f", 0.1168, 0.2232, 0.9637], ["O", "8f", 0.0059, 0.1706, 0.9429], ["O", "8f", 0.1275, 0.4519, 0.8883], ["O", "8f", 0.1555, 0.2396, 0.1225], ["O", "8f", 0.1578, 0.0129, 0.9004]], "relaxed_in": "r²SCAN", "starting_structure": "a calculated one from the Materials Project"}, "ground_state": {"method": "r²SCAN", "program": "dft", "energy_above_hull_meV_per_atom": 0, "band_gap_eV": 4.71, "magnetic_order": "none"}, "notes_on_the_results": {"notes": ["Spin–orbit coupling doesn't change the gap in r²SCAN on this structure, and so is taken not to change HSE06's."], "on_the_method": {"known_error": "In our tests on crystals other than halides to which it gave 4 to 6 eV, HSE06 missed 14 measured band gaps by 0.4 eV on average, nearly always too narrow, and 28 edges of absorption by as much, either way."}}, "run_times": {"this_property": ["HSE06 single point with band energies (28 atoms, 15 k-points, bands at 5 k-points): 38 s on 16 vCPUs (AMD EPYC).", "r²SCAN+SOC single point with band energies (28 atoms, 24 k-points, with a search for the band edges over many further k-points): 29 s on 16 vCPUs (AMD EPYC).", "Together these used 18 vCPU-minutes.", "Of these, the runs added for a study of the band edges with spin–orbit coupling (methods run: r²SCAN+SOC) used 7.7 vCPU-minutes.", "A calculation may also rest on runs that weren't added for it."]}}